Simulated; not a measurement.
{"formula": "Cs2Sr2NpS6", "space_group": "C2/m", "property": "Mössbauer parameters", "of": {"nucleus": "237Np"}, "method": {"name": "r²SCAN+rVV10", "program": "dft", "known_error": "In our tests its isomer shifts missed 6 measured ones by 6 mm/s on average, of a range of 92."}, "notes": ["The parameters are for atoms at rest. They are calculated with harder PAW data than usual. Velocities are for the γ ray of 59.54 keV. The coupling is eQVzz, for the ground level's tabulated quadrupole moment Q of +3886 mb (Stone, IAEA, INDC(NDS)-0833, 2021).", "The isomer shift is against NpAl₂, from the density at the nucleus by a straight line that is fitted to the measured shifts of 6 sites. So few sites, of which only one is in a metal, make the known error itself unsure. The one of Np(VI) was missed by 16 mm/s when it was left out of the fit. We haven't compared this nucleus's calculated couplings with measured ones.", "Spin–orbit coupling is left out, which can move the gradients at and beside Np. In our tests it moved some heavy elements' by next to nothing, and Bi's in Bi₂Se₃ by over half.", "The gradients are those of the magnetic state, whose order, uneven filling of the orbitals or slight distortion can give a site a gradient or an asymmetry that the structure's symmetry forbids.", "The remaining notes are on the crystal's structure and ground state.", "A partly filled 5f shell has several states in r²SCAN, and a calculation can end in one that is up to 0.1 eV per atom above the lowest, with another gap and another ranking of the magnetic orders.", "The ground state's moments on neptunium are the spins alone, without the orbital moments that spin–orbit coupling brings. The real moments on neptunium, and their order, may be quite different, or they may vanish.", "r²SCAN puts the filled 5f levels of neptunium too high and the empty ones too low, so the real gap may be much wider than r²SCAN's.", "r²SCAN+rVV10 can choose the wrong magnetic order, or give one to a crystal that really has none."], "values": {"sites": {"Np": {"isomer_shift_mm_per_s": -35, "quadrupole_coupling_mm_per_s": null}}}, "structure": {"cell": {"a": 7.309, "b": 12.405, "c": 8.441, "beta": 107.63}, "sites": [["Cs", "4g", 0, 0.1774, 0], ["Sr", "4h", 0, 0.3351, 0.5], ["Np", "2c", 0, 0, 0.5], ["S", "4i", 0.2222, 0, 0.3164], ["S", "8j", 0.2095, 0.1462, 0.6828]], "relaxed_in": "r²SCAN+rVV10", "starting_structure": "a calculated one from the Alexandria database"}, "ground_state": {"method": "r²SCAN+rVV10", "program": "dft", "energy_above_hull_meV_per_atom": 81, "magnetic_order": "antiferromagnetic"}, "notes_on_the_results": {"notes": ["At Np the calculation gives a quadrupole coupling eQVzz of +6.46 mm/s, from Vzz = +3.30 at 54° to its shortest bond (to S) and η = 0.14, with Vzz in 10²¹ V/m².", "No quadrupole coupling is given as a value, since the f shell may be partly filled, and this calculation can't be relied on for which of its orbitals are filled.", "No hyperfine field is given, since at Np it usually comes mostly from the 5f electrons' orbital moment, which needs spin–orbit coupling.", "The remaining notes are on the crystal's structure and ground state.", "The spins lie 7.2 Å or more apart and hardly couple, so they would be paramagnetic at all but the lowest temperatures."]}, "run_times": {"this_property": ["r²SCAN+rVV10 single point with electric field gradients (22 atoms, 64 k-points, spin-polarised, 800 eV cutoff): 5.1 min on 16 vCPUs (Intel Xeon)."]}}